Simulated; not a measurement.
{"formula": "Ca2MgMnSe4", "space_group": "P2/m", "property": "band gap", "method": {"name": "HSE06, without phonons or spin–orbit coupling", "program": "dft", "known_error": "In our tests on eight chalcogenides of divalent manganese, HSE06 missed the measured gap by 0.3 eV on average, and was about 1 eV too narrow in the one oxide."}, "notes": ["Whether the gap is direct is judged in the zone of the magnetic cell, which is twice as large as the crystal's primitive cell and folds its bands.", "Excitations within a partly filled d shell can absorb light far below this gap.", "The remaining notes are on the crystal's structure and ground state.", "r²SCAN can choose the wrong magnetic order, or give one to a crystal that really has none."], "structure": {"cell": {"a": 6.968, "b": 4.032, "c": 6.986, "beta": 109.55}, "sites": [["Ca", "1a", 0, 0, 0], ["Ca", "1f", 0, 0.5, 0.5], ["Mg", "1e", 0.5, 0.5, 0], ["Mn", "1g", 0.5, 0, 0.5], ["Se", "2m", 0.2706, 0, 0.7565], ["Se", "2n", 0.2716, 0.5, 0.2579]], "relaxed_in": "r²SCAN", "starting_structure": "a calculated one from the Alexandria database"}, "values": {"band_gap_eV": 2.86, "gap_type": "indirect", "least_direct_gap_eV": 2.98}, "ground_state": {"method": "r²SCAN", "program": "dft", "energy_above_hull_meV_per_atom": 43, "band_gap_eV": 2.02, "magnetic_order": "antiferromagnetic"}, "run_times": {"this_property": ["HSE06 single point with band energies (16 atoms, 18 k-points, bands at 7 k-points, spin-polarised): 48 s on 16 vCPUs (AMD EPYC)."]}}